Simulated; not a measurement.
{"formula": "LaCu2GaSn", "space_group": "P4/nmm", "property": "orbital make-up of the electronic states", "method": {"name": "r²SCAN, with Löwdin's projections of the states", "program": "our DFT code", "known_error": "In our tests on 61 crystals, our DFT code and VASP agreed within 0.05 eV on a centre and 1 point on a share nine times in ten, but another choice of orbitals often changes a share by 10 to 60% of itself, and typically moves a centre by 0.1 eV, or by 0.3 for an early metal's d and 0.7 for a metal's p."}, "notes": ["Our DFT code projects the states on free atoms' orbitals, made orthogonal by Löwdin's method, and our own script averages over energy, so counts and shares are approximate.", "A shell's centre is the mean energy of the middle 80% of its filled states, over all its element's atoms, and its marks are the means around their 10% and 90% points. Its count includes its share of the bonds, so a formally empty shell has one too.", "Energies are from the Fermi level, and states are counted down to −12 eV, or −17 for La 5d, Ga 4s, Ga 4p, Sn 5s and Sn 5p. A shell may have gaps between its marks, so its centre is a mean and needn't be a level. Weight in a distant band can pull a mark far out, and the centre too.", "Densities of states are of both spins, and are converged to about 5%, except beside narrow peaks and in dips. Those at the Fermi level are averaged over about 0.1 eV, so beside a steep edge they take in its tail.", "The rest of the states lies in shells that aren't named, such as most elements' outer s, or in no orbital, as between the atoms. Most metals' empty p shells aren't projected on, so their neighbours' counts and shares take in part of that weight.", "The d shell of La is wide enough to take in part of the neighbours' states, so its weight in the filled states and at the Fermi level can be too high.", "The f shell of La is empty in the free atom, so its count is mixed in from other states, and its weight in the filled states and at the Fermi level depends much on the projection.", "These states are calculated without spin–orbit coupling, which would split Sn 5p."], "structure": {"origin_choice": 2, "cell": {"a": 4.386, "c": 10.32}, "sites": [["La", "2c", 0.25, 0.25, 0.2575], ["Cu", "2a", 0.75, 0.25, 0], ["Cu", "2c", 0.25, 0.25, 0.614], ["Ga", "2b", 0.75, 0.25, 0.5], ["Sn", "2c", 0.25, 0.25, 0.8638]], "relaxed_in": "r²SCAN", "starting_structure": "a calculated one from the Open Quantum Materials Database"}, "values": {"filled_shells": {"La 5d": {"electrons_per_atom": 2.3, "centre_eV": -2.24, "lower_mark_eV": -6.9, "upper_mark_eV": -0.3}, "La 4f": {"electrons_per_atom": 0.2, "centre_eV": -1.67, "lower_mark_eV": -4.7, "upper_mark_eV": -0.2}, "Cu 3d": {"electrons_per_atom": 9.7, "centre_eV": -3.25, "lower_mark_eV": -3.9, "upper_mark_eV": -2.4}, "Ga 4s": {"electrons_per_atom": 1.2, "centre_eV": -6.29, "lower_mark_eV": -8.7, "upper_mark_eV": -2.0}, "Ga 4p": {"electrons_per_atom": 2.3, "centre_eV": -2.62, "lower_mark_eV": -6.7, "upper_mark_eV": -0.5}, "Sn 5s": {"electrons_per_atom": 1.4, "centre_eV": -7.64, "lower_mark_eV": -9.0, "upper_mark_eV": -2.8}, "Sn 5p": {"electrons_per_atom": 3.1, "centre_eV": -2.59, "lower_mark_eV": -4.7, "upper_mark_eV": -0.6}}, "states_at_the_fermi_level_per_eV_per_atom": 0.39, "mean_states_per_eV_per_atom_in_ranges_from_the_fermi_level": {"−1.5 to 0 eV": 0.57, "−0.3 to 0 eV": 0.41, "0 to 0.3 eV": 0.41, "0 to 1.5 eV": 0.3}, "shares_at_the_fermi_level_percent": {"La 5d": 36, "Ga 4p": 19, "Sn 5p": 18, "Cu 3d": 11, "La 4f": 4, "Ga 4s": 2, "Sn 5s": 1, "the rest": 7}, "states_at_the_fermi_level_per_eV_per_atom_of_its_element": {"La 5d": 0.71, "La 4f": 0.086, "Cu 3d": 0.11, "Ga 4s": 0.041, "Ga 4p": 0.38, "Sn 5s": 0.028, "Sn 5p": 0.36}}, "ground_state": {"method": "r²SCAN", "program": "our DFT code", "energy_above_hull_meV_per_atom": 0, "magnetic_order": "none"}, "notes_on_the_results": {"notes": ["Within 1.5 eV of the Fermi level the density of states, per eV and atom and averaged over about 0.1 eV, is highest (0.77) at −0.85 eV. It stays above half of that from −2.28 to −0.12 eV, which reaches beyond those 1.5 eV. Within 1.5 eV of the Fermi level it is lowest (0.19) at +1.15 eV."]}, "run_times": {"this_property": ["Our DFT code, r²SCAN single point with density of states (10 atoms, 256 k-points, 1,575-point k-mesh for the density of states): 17 s on 16 vCPUs (AMD EPYC)."]}}